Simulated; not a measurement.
{"series": "B in place of In at the dislocations of InP", "what_changes": "the dislocation", "about": "These values are gathered from the members' own records, and the series may have further members that aren't given here. A pair of members is compared in the methods that have both. The methods disagree on it if two put it in opposite orders, each by more than any stated margin, and it's otherwise too close to tell if one is within that margin. Signs are counted likewise. A percentage is null where the mean size is within the margin. Agreement between methods doesn't show that they're right.", "quantities": [{"quantity": "the binding energy at the best place found, with the Fermi level at mid-gap unless a note says otherwise, in eV (positive for attraction)", "methods_and_checks": ["Plane-wave PAW DFT, on periodic arrays of dislocations 1 to 4 nm apart. r²SCAN relaxed the structures, and the other methods are single points. This kind of calculation missed its small check against measurements. In Si, r²SCAN binds neutral O 44% and neutral B 90% more strongly than measured, and neutral Au 53% more weakly, though measurements average over sites. A weaker check of sites, mostly against images of nitride alloys, passed with 9 of 10: in eight cases in GaN, AlN and diamond (four from one experiment) r²SCAN puts the solute on the observed side of the core, as its size alone would, and in GaN it picks the dislocation that gathers more Al, but not the one that gathers more Mg. Binding energies in other hosts, and the charge levels, are unchecked."], "members": [{"member": "30° Shockley partial (In core)", "note": "Its charge is +2 at the core and 0 in the perfect crystal. Its Fermi level is 65% of the way up the gap. Its record lists doubts."}, {"member": "30° Shockley partial (P core)", "r²SCAN": 0.44, "HSE06": 0.47, "dielectric-dependent r²SCAN hybrid": 0.46}, {"member": "90° Shockley partial (In core; double period)", "note": "Its charge is +2 at the core and 0 in the perfect crystal. Its Fermi level is 64% of the way up the gap. Its record lists doubts.", "dielectric-dependent r²SCAN hybrid": 0.5}, {"member": "90° Shockley partial (P core; double period)", "HSE06": 0.61, "dielectric-dependent r²SCAN hybrid": 0.6}, {"member": "perfect 60° dislocation (In core)", "r²SCAN": 0.95, "HSE06": 1.02, "dielectric-dependent r²SCAN hybrid": 1.0}, {"member": "perfect 60° dislocation (P core)", "note": "Its charge is +2 at the core and 0 in the perfect crystal. Its Fermi level is 63% of the way up the gap. Its record lists doubts.", "r²SCAN": 0.97, "HSE06": 1.22, "dielectric-dependent r²SCAN hybrid": 0.96}, {"member": "Lomer edge dislocation (In core)", "note": "Its charge is +1 at the core and 0 in the perfect crystal. Its record lists doubts.", "r²SCAN": 1.43, "HSE06": 1.58, "dielectric-dependent r²SCAN hybrid": 1.5}, {"member": "Lomer edge dislocation (P core)", "note": "Its record lists doubts.", "r²SCAN": 1.47, "HSE06": 1.55, "dielectric-dependent r²SCAN hybrid": 1.52}, {"member": "perfect screw dislocation (glide set)", "dielectric-dependent r²SCAN hybrid": 0.61}]}]}